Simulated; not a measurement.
{"formula": "Sc8GeP3Se4", "space_group": "R-3m", "property": "electric field gradients and quadrupole couplings", "method": {"name": "r²SCAN", "program": "dft", "known_error": "In our tests on 74 crystals, 83 quadrupole couplings of various elements lay typically 10% from the measured ones, and within 25% four times in five, though small ones can be far off."}, "notes": ["The gradients are for atoms at rest. Vzz is the tensor's principal value of largest size. A coupling is the size of eQVzz/h, for the isotope's tabulated quadrupole moment Q (Stone, IAEA, INDC(NDS)-0833, 2021). A site's number counts its element's sites in the structure's order."], "caution": "Some of these results are doubtful; see the notes after them.", "values": {"sites": {"Sc1": {"Vzz_1e21_V_per_m2": 0.19, "asymmetry": 0.0, "Vzz_axis": "along c", "isotope": "45Sc", "quadrupole_coupling_size_MHz": 1.01, "highest_NQR_line_MHz": 0.216}, "Sc2": {"Vzz_1e21_V_per_m2": -0.67, "asymmetry": 0.22, "Vzz_axis": "towards a neighbouring Ge", "isotope": "45Sc", "quadrupole_coupling_size_MHz": 3.59, "highest_NQR_line_MHz": 0.765}, "Ge": {"Vzz_1e21_V_per_m2": -0.1, "asymmetry": 0.0, "isotope": "73Ge", "quadrupole_coupling_size_MHz": 0.459, "highest_NQR_line_MHz": 0.077}, "P": {"Vzz_1e21_V_per_m2": 0.17, "asymmetry": 0.6}, "Se1": {"Vzz_1e21_V_per_m2": 0.93, "asymmetry": 0.0}, "Se2": {"Vzz_1e21_V_per_m2": 0.92, "asymmetry": 0.9}}}, "structure": {"cell": {"a": 7.63, "c": 18.947}, "sites": [["Sc", "6c", 0, 0, 0.2579], ["Sc", "18h", 0.1655, 0.8345, 0.5899], ["Ge", "3a", 0, 0, 0], ["P", "9e", 0.5, 0, 0], ["Se", "3b", 0, 0, 0.5], ["Se", "9d", 0.5, 0, 0.5]], "relaxed_in": "r²SCAN", "starting_structure": "a calculated one from the Alexandria database"}, "ground_state": {"method": "r²SCAN", "program": "dft", "energy_above_hull_meV_per_atom": 6, "magnetic_order": "none"}, "notes_on_the_results": {"notes": ["At Ge, P, Se1 and Se2, a coarser mesh of k-points may change the gradient by up to a quarter, or by 0.04 × 10²¹ V/m² where it is small.", "Where the asymmetry is near 1, Vzz's sign and axis say little."]}, "run_times": {"this_property": ["r²SCAN single point with electric field gradients, 2 runs (16 atoms): 11 s (7×7×7 k-mesh) and 23 s (9×9×9 k-mesh) on 16 vCPUs (AMD EPYC)."]}}